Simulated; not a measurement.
{"formula": "C11H17NO3S", "space_group": "P-1", "property": "refractive index and optical absorption", "method": {"name": "r²SCAN+rVV10 by independent particles, moved to HSE06's gap, without excitons, local fields, phonons or spin–orbit coupling", "program": "dft", "known_error": "In our tests on three crystals of molecules or rare-gas atoms the refractive index was 6 to 9% too high, partly because their relaxed cells are denser than the measured ones."}, "notes": ["Local fields, which are strong in a molecule or a molecular ion, would lower the index most along its bonds, and can halve the birefringence, though they hardly changed a carbonate's.", "The onsets rest on HSE06's gap, which is too narrow in such crystals, and leave out excitons, which lower a real edge and so take back much of that error, or reverse it. In our two tests, that gap lay 0.3 and 0.4 eV above the measured edge of absorption.", "Coordinates of k are in the reciprocal axes of the conventional cell.", "The remaining notes are on the crystal's structure and ground state.", "In a crystal of molecules, the gap in r²SCAN+rVV10 was typically 35 to 45% narrower than by G₀W₀ in our tests."], "caution": "The crystal's structure or ground state is in some doubt; see the notes after the results.", "structure": {"cell": {"a": 6.164, "b": 6.72, "c": 14.316, "alpha": 97.74, "beta": 99.24, "gamma": 98.76}, "sites": [["C", "2i", -0.0178, 0.2529, 0.4677], ["C", "2i", 0.0246, 0.9588, 0.6823], ["C", "2i", 0.1141, 0.3554, 0.1016], ["C", "2i", 0.1324, 0.8449, 0.6223], ["C", "2i", 0.1069, 0.7631, 0.8843], ["C", "2i", 0.1994, 0.0284, 0.3458], ["C", "2i", 0.2068, 0.2446, 0.4974], ["C", "2i", 0.3003, 0.3864, 0.1888], ["C", "2i", 0.2992, 0.7567, 0.9641], ["C", "2i", 0.3127, 0.132, 0.4347], ["C", "2i", 0.3345, 0.354, 0.5931], ["H", "2i", -0.0395, 0.0359, 0.9046], ["H", "2i", 0.104, 0.6633, 0.4843], ["H", "2i", 0.0827, 0.5038, 0.0856], ["H", "2i", 0.1641, 0.2767, 0.0386], ["H", "2i", 0.1477, 0.6921, 0.8172], ["H", "2i", 0.2481, 0.4599, 0.2524], ["H", "2i", 0.2833, 0.9398, 0.2985], ["H", "2i", 0.3056, 0.8358, 0.6464], ["H", "2i", 0.2242, 0.4012, 0.6409], ["H", "2i", 0.3479, 0.2422, 0.2041], ["H", "2i", 0.3161, 0.5967, 0.965], ["H", "2i", 0.3831, 0.8632, 0.1031], ["H", "2i", 0.4497, 0.4843, 0.1779], ["H", "2i", 0.455, 0.84, 0.9504], ["H", "2i", 0.4871, 0.1238, 0.4574], ["H", "2i", 0.4384, 0.2581, 0.6286], ["H", "2i", 0.4477, 0.4908, 0.5852], ["O", "2i", 0.1211, 0.2922, 0.8085], ["O", "2i", 0.2515, 0.8457, 0.0529], ["O", "2i", 0.4034, 0.0659, 0.7949], ["N", "2i", 0.0856, 0.9765, 0.8769], ["S", "2i", 0.1731, 0.0899, 0.795]], "relaxed_in": "r²SCAN+rVV10", "starting_structure": "a measured one from the Crystallography Open Database"}, "values": {"refractive_index_at_long_wavelengths": 1.68, "electronic_permittivity": 2.83, "refractive_index_at_589_nm": 1.71, "refractive_index_at_589_nm_by_polarisation": {"at 33° from b": 1.58, "at 19° from a": 1.74, "at 35° from c": 1.8}, "birefringence_at_long_wavelengths": 0.194, "birefringence_at_589_nm": 0.222, "abbe_number": 32, "onset_of_direct_absorption_at_1_per_μm_eV": 5.11, "onset_above_band_gap_eV": 0.0, "onset_of_direct_absorption_at_10_per_μm_eV": 5.11, "direct_absorption_at_589_nm_per_μm": 0, "efficiency_of_an_ideal_solar_cell_0.5_μm_thick_by_direct_absorption_percent": 0.0}, "ground_state": {"method": "r²SCAN+rVV10", "program": "dft", "energy_above_hull_meV_per_atom": 161, "magnetic_order": "none"}, "notes_on_the_results": {"notes": ["Every transition is moved up by 0.88 eV, which makes the least direct gap 5.11 eV, as in HSE06. That is also its band gap, to within 0.02 eV.", "The transition across r²SCAN+rVV10's least direct gap, at a point near k = (−0.38, 0.12, 0.2), is weak: its Kane energy 2|p|²/m is 0.23 eV, as a mean over polarisations. The first transition at that point whose mean Kane energy is 1 eV or more lies 0.13 eV higher. But absorption is strong just above that gap, so the transition across the least direct gap doesn't describe the edge.", "The polarisations' onsets lie close together: their spread, from where one reaches 1 per μm to where all do, is 0.06 eV.", "Up to 12 eV, the mean ε₂, smoothed by 0.1 eV, has peaks of 3.0 at 5.3 eV and 3.2 at 6.1 eV.", "The remaining notes are on the crystal's structure and ground state.", "The crystal's relaxation moved far from the starting structure.", "Its volume ends 7% smaller than in the measured structure from which it began. The calculation leaves out thermal and zero-point expansion."]}, "run_times": {"this_property": ["HSE06 single point with band energies (66 atoms, 12 k-points, bands at 10 k-points): 25 s on 16 vCPUs (AMD EPYC).", "r²SCAN+rVV10 single point with independent-particle optics (66 atoms, 36 k-points, 237 bands, k·p interpolation between the k-points): 47 s on 16 vCPUs (AMD EPYC).", "r²SCAN+rVV10 single point with independent-particle optics (66 atoms, 36 k-points, 1 k-point for the optics, 96 empty bands): 38 s on 16 vCPUs (AMD EPYC).", "Together these used 29 vCPU-minutes."]}}